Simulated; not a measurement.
{"formula": "Y3Au4In2", "space_group": "Amm2", "property": "Bader charges", "method": {"name": "r²SCAN, with Bader's analysis of the density", "program": "our DFT code", "known_error": "In our tests on over 100 crystals, our DFT code's and VASP's mean charges of an element differed by 0.01 e in the median, and by about 0.3 e at most, in perchlorates, where our DFT code's match a calculation with all the electrons."}, "notes": ["Sites are numbered by element in the order of the structure's list, and are given only where an element's atoms differ by 0.05 e or more.", "A Bader charge is not an oxidation state: in a salt it's usually smaller, and in an alloy it also counts how the atoms share the space.", "Our own script averages the atoms' charges, and gives any maximum of the density on a bond between two like atoms of a non-metal or metalloid to those atoms.", "Electrons between the atoms, as in an electride, count as an atom's unless the density has a maximum there.", "The values leave out spin–orbit coupling."], "values": {"mean_charges_e": {"Y": 1.77, "Au": -1.36, "In": 0.06}, "charges_of_unlike_sites_e": {"Au1": -1.17, "Au2": -1.07, "Au3": -1.6}, "mean_basin_volumes_Å3": {"Y": 15.6, "Au": 27.1, "In": 22.8}}, "structure": {"cell": {"a": 3.809, "b": 13.352, "c": 7.901}, "sites": [["Y", "2a", 0, 0, 0], ["Y", "4d", 0, 0.187, 0.3697], ["Au", "2a", 0, 0, 0.5849], ["Au", "2b", 0.5, 0, 0.2972], ["Au", "4e", 0.5, 0.1738, 0.0695], ["In", "4e", 0.5, 0.1312, 0.7159]], "relaxed_in": "r²SCAN", "starting_structure": "a calculated one, made by putting other elements into a structure from the Materials Project or the Crystallography Open Database and relaxing it with the learned potential PET-OMat"}, "ground_state": {"method": "r²SCAN", "program": "our DFT code", "energy_above_hull_meV_per_atom": 17, "magnetic_order": "none"}, "run_times": {"this_property": ["Our DFT code, r²SCAN single point with Bader charges (9 atoms, 480 k-points): 53 s on 4 vCPUs (AMD EPYC)."]}}